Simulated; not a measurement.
{"formula": "In3Te4", "space_group": "P-43m", "property": "plasma frequency and Fermi velocity", "method": {"name": "r²SCAN+rVV10", "program": "The DFT code and BoltzTraP2 26.3.1", "known_error": "In our tests on 28 metals, its plasma frequencies missed the measured ones by 13% in the median and were mostly too high, most of all in the magnets Fe and FeSn, at 1.7 and 2.6 times the measured."}, "notes": ["BoltzTraP2 interpolated the bands from 44 irreducible k-points. The sums over the Fermi surface are at 300 K, without spin–orbit coupling. The plasma frequency is Drude's, unscreened. All electrons are taken to have one mean free path λ, which isn't calculated. Correlations that make electrons heavier are left out."], "caution": "The crystal's structure or ground state is in some doubt; see the notes after the results.", "values": {"plasma_frequency_eV": 3.08, "rms_fermi_velocity_1e5_m_per_s": 5.18, "resistivity_times_mean_free_path_1e-16_ohm_m2": 27.4}, "structure": {"cell": {"a": 6.364}, "sites": [["In", "3c", 0, 0.5, 0.5], ["Te", "4e", 0.2246, 0.2246, 0.2246]], "relaxed_in": "r²SCAN+rVV10", "starting_structure": "a calculated one from the Alexandria database"}, "ground_state": {"method": "r²SCAN+rVV10", "program": "dft", "energy_above_hull_meV_per_atom": 90, "magnetic_order": "none"}, "notes_on_the_results": {"notes": ["On their own k-mesh, these sums have 0.50 states per eV and atom at the Fermi level.", "The remaining notes are on the crystal's structure and ground state.", "Another structure of this formula, one from the Materials Project in space group R-3m, lies 67 meV per atom below the crystal."]}, "run_times": {"this_property": ["r²SCAN+rVV10 single point with band energies, 2 runs (7 atoms, 256 k-points): 14 s (bands at 20 k-points) and 22 s (bands at 44 k-points) on 4 vCPUs (AMD EPYC).", "r²SCAN+rVV10 single point with band energies (7 atoms, 256 k-points, bands at 320 k-points): 21 s on 16 vCPUs (AMD EPYC).", "BoltzTraP2, band interpolation and Boltzmann transport, 2 runs (7 atoms, 3 bands): 3 s (20 irreducible k-points) and 3 s (44 irreducible k-points) on 4 vCPUs (AMD EPYC).", "Together these used 8.4 vCPU-minutes."]}}